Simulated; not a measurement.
{"formula": "NiScAlO4", "space_group": "Imma", "property": "vacancy", "of": {"defect": "Ni vacancy", "charge": 0}, "method": {"name": "r²SCAN+U (U = 2.4 eV on Ni) supercell, relaxed in a fixed cell", "program": "dft", "known_error": ""}, "notes": ["It is in an antiferromagnetic supercell of 112 atoms that repeats every 11.7 Å.", "With a U, the energy of elemental Ni has a shift that is fitted to measured formation enthalpies.", "In the compound the chemical potential of Ni is at most its element's, and wherever it is lower, the vacancy costs less by as much.", "Only the neutral defect was calculated, though in a crystal with a gap a charged one may cost less.", "The remaining notes are on the crystal's structure and ground state.", "In our tests on oxides of divalent Mn or Ni, the gap in r²SCAN with a U was mostly too narrow, by up to 1.8 eV.", "r²SCAN+U can choose the wrong magnetic order, or give one to a crystal that really has none."], "caution": "Some of these results are doubtful; see the notes after them.", "values": {"formation_energy_with_its_atom_put_in_its_element_eV": 4.51, "element_as": "Ni's fitted energy", "change_of_net_moment_muB": 1.9}, "structure": {"cell": {"a": 5.846, "b": 6.02, "c": 8.288}, "sites": [["Ni", "4c", 0.25, 0.25, 0.25], ["Sc", "4a", 0, 0, 0], ["Al", "4e", 0, 0.25, 0.626], ["O", "8h", 0, 0.0015, 0.7474], ["O", "8i", 0.2487, 0.25, 0.999]], "relaxed_in": "r²SCAN+U (U = 2.4 eV on Ni)", "starting_structure": "a calculated one from the Alexandria database"}, "ground_state": {"method": "r²SCAN+U", "program": "dft", "energy_above_hull_meV_per_atom": 55, "magnetic_order": "antiferromagnetic"}, "notes_on_the_results": {"notes": ["Relaxing moves the nearest atoms: 6 O by 0.15 Å outwards on average.", "The crystal's gap in r²SCAN+U is 3.65 eV, and the vacancy leaves 2.0 empty states about 0.1 eV above the valence band.", "If Ni's charge in the crystal is +2, as was assumed, its vacancy leaves two holes. A U can hold them on single atoms, so relaxations were started with them on chosen atoms, and with none chosen. In the lowest, no single atom with a U takes up much of them. Every start ended in that state. No start put a lone hole on a single anion. Other placements may be lower.", "A learned potential (PET-OMat) gave DFT its first guess, and found no other low minimum by pushing the atoms around this vacancy. Two further starting structures for DFT had a new bond between two of the vacancy's anions. Those gave no clearly lower form. Also relaxed: the same site from a starting structure with bonded anions, 0.99 eV higher (its largest move is O's 0.78 Å and its shortest new contact is O–O at 1.50 Å); the same site from a starting structure with bonded anions, 1.84 eV higher (its largest move is O's 0.77 Å and its shortest new contact is O–O at 1.52 Å)."]}, "run_times": {"this_property": ["The learned potential PET-OMat, relaxations of a supercell with a vacancy (111 atoms, 1 defect position): 3.1 min on 16 vCPUs (AMD EPYC).", "r²SCAN+U relaxation in a fixed cell, 10 runs (8 k-points, spin-polarised): from 42 s (111 atoms, 4 steps) to 5.2 min (111 atoms, 8 steps) on 16 vCPUs, summing to 36 min.", "r²SCAN+U single point (28 atoms, 32 k-points, spin-polarised): 38 s on 4 vCPUs (Intel Xeon).", "r²SCAN+U single point, 2 runs (spin-polarised): 19 s (28 atoms, 64 k-points) and 2.2 min (111 atoms, 16 k-points) on 16 vCPUs (Intel Xeon).", "Together these used 11 vCPU-hours.", "Its runs, timed or not, include those on the perfect crystal, but not any shared ones behind its element's energy."]}}